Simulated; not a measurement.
{"formula": "Sc2Mg3Cu4", "space_group": "P-3m1", "property": "electric field gradients and quadrupole couplings", "method": {"name": "r²SCAN", "program": "dft", "known_error": "In our tests on 74 crystals, 83 quadrupole couplings of various elements lay typically 10% from the measured ones, and within 25% four times in five, though small ones can be far off."}, "notes": ["The gradients are for atoms at rest. Vzz is the tensor's principal value of largest size. A coupling is the size of eQVzz/h, for the isotope's tabulated quadrupole moment Q (Stone, IAEA, INDC(NDS)-0833, 2021). A site's number counts its element's sites in the structure's order."], "caution": "Some of these results are doubtful; see the notes after them.", "values": {"sites": {"Sc": {"Vzz_1e21_V_per_m2": 0.37, "asymmetry": 0.0, "isotope": "45Sc", "quadrupole_coupling_size_MHz": 1.97, "highest_NQR_line_MHz": 0.423}, "Mg1": {"Vzz_1e21_V_per_m2": 1.02, "asymmetry": 0.0, "isotope": "25Mg", "quadrupole_coupling_size_MHz": 4.91, "highest_NQR_line_MHz": 1.47}, "Mg2": {"Vzz_1e21_V_per_m2": 0.17, "asymmetry": 0.0, "isotope": "25Mg", "quadrupole_coupling_size_MHz": 0.835, "highest_NQR_line_MHz": 0.25}, "Cu1": {"Vzz_1e21_V_per_m2": -0.7, "asymmetry": 0.0, "Vzz_axis": "along c (towards a neighbouring Cu)", "isotope": "63Cu", "quadrupole_coupling_size_MHz": 3.73, "highest_NQR_line_MHz": 1.86}, "Cu2": {"Vzz_1e21_V_per_m2": 0.73, "asymmetry": 0.0, "Vzz_axis": "along c (along its bonds to Mg and Sc)", "isotope": "63Cu", "quadrupole_coupling_size_MHz": 3.86, "highest_NQR_line_MHz": 1.93}}}, "structure": {"cell": {"a": 4.517, "c": 8.485}, "sites": [["Sc", "2d", "1/3", "2/3", 0.2099], ["Mg", "1a", 0, 0, 0], ["Mg", "2d", "1/3", "2/3", 0.5805], ["Cu", "2c", 0, 0, 0.3543], ["Cu", "2d", "1/3", "2/3", 0.8987]], "relaxed_in": "r²SCAN", "starting_structure": "a calculated one from the Alexandria database"}, "ground_state": {"method": "r²SCAN", "program": "dft", "energy_above_hull_meV_per_atom": 47, "magnetic_order": "none"}, "notes_on_the_results": {"notes": ["By Löwdin's projections, Cu1's d orbitals hold 9.79 electrons, and dxy + dx²−y² − (dxz + dyz)/2 − dz² is 0.00, with z along the axis of Vzz; Cu2's d orbitals hold 9.75 electrons, and dxy + dx²−y² − (dxz + dyz)/2 − dz² is +0.01, with z along the axis of Vzz. These counts move charge from anions to cations, so they compare only between sites with like neighbours, and to about 0.03 electron. A positive imbalance makes Vzz more positive, but uneven p orbitals, which aren't counted, often outweigh it.", "At Sc, Mg1 and Mg2, a coarser mesh of k-points may change the gradient by up to a quarter, or by 0.04 × 10²¹ V/m² where it is small."]}, "run_times": {"this_property": ["r²SCAN single point with electric field gradients, 2 runs (9 atoms): 12 s (1,536 k-points) and 15 s (3,087 k-points) on 16 vCPUs (AMD EPYC).", "r²SCAN single point (9 atoms, 726 k-points): 26 s on 4 vCPUs (AMD EPYC).", "Together these used 8.9 vCPU-minutes."]}}